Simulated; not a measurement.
{"formula": "LaAlGe", "space_group": "P-6m2", "property": "Bader charges", "method": {"name": "r²SCAN, with Bader's analysis of the density", "program": "our DFT code", "known_error": "In our tests on over 100 crystals, our DFT code's and VASP's mean charges of an element differed by 0.01 e in the median, and by about 0.3 e at most, in perchlorates, where our DFT code's match a calculation with all the electrons."}, "notes": ["A Bader charge is not an oxidation state: in a salt it's usually smaller, and in an alloy it also counts how the atoms share the space.", "Our own script averages the atoms' charges, and gives any maximum of the density on a bond between two like atoms of a non-metal or metalloid to those atoms.", "Electrons between the atoms, as in an electride, count as an atom's unless the density has a maximum there."], "structure": {"cell": {"a": 4.288, "c": 4.46}, "sites": [["La", "1a", 0, 0, 0], ["Al", "1d", "1/3", "2/3", 0.5], ["Ge", "1f", "2/3", "1/3", 0.5]], "relaxed_in": "r²SCAN", "starting_structure": "a calculated one from the Alexandria database"}, "values": {"mean_charges_e": {"La": 1.34, "Al": 0.94, "Ge": -2.28}, "mean_basin_volumes_Å3": {"La": 24.2, "Al": 14.5, "Ge": 32.3}}, "ground_state": {"method": "r²SCAN", "program": "our DFT code", "energy_above_hull_meV_per_atom": 15, "magnetic_order": "none"}, "notes_on_the_results": {"notes": ["The remaining notes are on the crystal's structure and ground state.", "The crystal lies 15 meV per atom above another structure of this formula, a measured one (COD 4343609) in space group I4_1md."]}, "run_times": {"this_property": ["Our DFT code, r²SCAN single point with Bader charges (3 atoms, 3,840 k-points): 19 s on 4 vCPUs (AMD EPYC)."]}}